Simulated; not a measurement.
{"material": "Fm-3m ErSb(100) on Cmcm SrSn(001)", "family": "joints between two conductors", "design": {"substrate": "SrSn", "film": "ErSb", "fit": 1}, "method": "One abrupt interface between two stoichiometric slabs in vacuum, at 0 K, with the film strained to the substrate. Indices are on the axes of each space group's standard setting. Each crystal was relaxed beforehand in r²SCAN+rVV10 in VASP. The learned potential PET-MAD ranked its faces and endings, and with D3 chose the arrangement, and but for magnetic metals and some other magnets set the film's thinning and inner displacements and each slab's far face, which DFT holds as they are. r²SCAN+rVV10 in our DFT code (PAW, 480 eV, dipole correction) relaxed up to 6 Å on each side of the interface, and the same atoms of each slab alone, for up to three pairs of endings. The values are those of the pair with the highest work of separation less the cost of its two cuts, which is the potential's less what the bare slabs gain in DFT.", "check_against_measurements": {"summary": "The works were compared with published values for 30 pairs. The 6 pairs of solid elements, whose values rest on estimated surface energies, were 0.27 J/m² off (root mean square), but the 24 of a metal on a carbide, nitride or boride, mostly measured as liquid drops and then raised by 28% (the median by which the solid metals' calculated surface energies exceed their liquids' measured surface tensions), were 1.3 J/m² too high on average, and their differences hardly beat predicting none (1.15 against 1.26 J/m²). The work functions of 41 faces, nearly all of elements, were 0.31 eV off, and 0.11 eV too low on average. Works between other compounds, and the distance, are unchecked. About a fifth of the library was added after this comparison: most of its magnets, ordered alloys and semimetals, every crystal of over 24 atoms, and those with Pr, Nd or a noble gas.", "properties": {"work of separation": {"bar": "missed, with an error in a change of 1.18 J/m², against a bar of 0.45 and 1.44 for predicting no change", "least_change_taken_as_resolved": "1.45 J/m²"}, "contact potential": {"bar": "missed, with an error in a change of 0.41 eV, against a bar of 0.30 and 0.82 for predicting no change", "least_change_taken_as_resolved": "0.45 eV"}}}, "known_limit": "Where our DFT code holds a lanthanide's 4f shell in the core, it uses pslibrary's PAW files with an added f projector. That projector was set by agreement with VASP, so a repeat in VASP isn't wholly independent.", "warnings": ["The 4f electrons of Er are held in the core, as for a trivalent atom, by pslibrary's PAW files with an added f projector that was set by agreement with VASP.", "Nothing tests how far the two crystals would react in time, or whether this interface could be grown. Other faces, endings or oxygen contents can give very different values."], "caution": "Some of these results are doubtful; see the notes after them.", "substrate": {"formula": "SrSn", "space_group": "Cmcm", "lattice_lengths_A": [5.071, 12.067, 4.5], "face": "(001)", "cells_in_the_ending": 1, "outer_planes_before_relaxing": "SrSn, SrSn at 2.2 Å", "on_the_relaxed_bare_face": "each element's outermost atom lies at a depth of 0.0 Å for Sr and 0.1 Å for Sn", "bare_work_function_eV": 3.45}, "film": {"formula": "ErSb", "space_group": "Fm-3m", "lattice_lengths_A": [6.12, 6.12, 6.12], "face": "(100)", "cells_in_the_ending": 1, "outer_planes_before_relaxing": "ErSb, ErSb at 3.1 Å", "on_the_relaxed_bare_face": "each element's outermost atom lies at a depth of 0.0 Å for Sb and 0.3 Å for Er", "note": "The lattice lengths are the unstrained crystal's, and the bare levels the strained film's.", "bare_work_function_eV": 4.13}, "fit": "8 cells of ErSb(100) on 5 of SrSn(001), with [010] along [010], in 153.0 Å² and 124 atoms; the film is strained by +3.6% and −1.4% in the plane and +0.0% along its normal", "values": {"work_of_separation_J_per_m2": 0.82, "shortest_distance_across_A": 2.94, "contact_potential_eV": 0.68}, "standard_errors": {}, "definitions": {"work_of_separation_J_per_m2": "The energy to part the interface into two relaxed slabs, with the film still strained.", "shortest_distance_across_A": "The shortest distance between an atom of the substrate and one of the film.", "contact_potential_eV": "The film's work function less the substrate's, on the bare faces that join."}, "search": ["the learned potential PET-MAD, with D3's dispersion, relaxed 32 placings, and has a work of separation of 0.83 J/m² for this one", "SrSn ends, before relaxing and in one cell of its face, in SrSn, SrSn at 2.2 Å", "ErSb ends, before relaxing and in one cell of its face, in ErSb, ErSb at 3.1 Å", "the potential has no spin, and was given Y in place of Er"], "other_endings": [], "bonding": "shortest distance across 2.94 Å (Sb–Sn, the film's atom first); contacts within 1.17 times their covalent radii and 0.7 Å of both atoms' shortest: Sb–Sn 2.0 per nm² at 2.94–3.09 Å, Er–Sn 4.6 per nm² at 3.20–3.65 Å, Sb–Sr 4.6 per nm² at 3.21–3.55 Å, Er–Sr 4.6 per nm² at 3.65–3.81 Å", "structure": {"cell_A": [[0.0, 12.067, 0.0], [-12.677, 6.034, 0.0], [0.0, 0.0, 38.4]], "symbols": "Sr Sn Sr Sn Sr Sn Sr Sn Sr Sn Sr Sn Sr Sn Sr Sn Sr Sn Sr Sn Sr Sn Sr Sn Sr Sn Sr Sn Sr Sn Sr Sn Sr Sn Sr Sn Sr Sn Sr Sn Sr Sn Sr Sn Sr Sn Sr Sn Sr Sn Sr Sn Sr Sn Sr Sn Sr Sn Sr Sn Er Sb Er Sb Er Sb Er Sb Er Sb Er Sb Er Sb Er Sb Er Sb Er Sb Er Sb Er Sb Er Sb Er Sb Er Sb Er Sb Er Sb Er Sb Er Sb Er Sb Er Sb Er Sb Er Sb Er Sb Er Sb Er Sb Er Sb Er Sb Er Sb Er Sb Er Sb Er Sb", "substrate_atoms": 60, "positions_from_the_learned_potential_A": [[-5.07, 13.65, 7.37], [-5.07, 5.17, 7.37], [-7.6, 4.35, 9.67], [-7.61, 12.93, 9.7], [-5.07, 13.71, 12.0], [-5.07, 5.08, 12.0], [-7.61, 4.39, 14.27], [-7.6, 12.98, 14.3], [-5.13, 13.71, 16.63], [-5.16, 5.07, 16.61], [-7.85, 4.39, 18.73], [-7.88, 12.94, 19.07], [-2.53, 7.62, 7.37], [-2.53, 11.21, 7.37], [-5.07, 10.38, 9.67], [-5.07, 6.89, 9.7], [-2.54, 7.68, 12.0], [-2.54, 11.11, 12.0], [-5.07, 10.42, 14.27], [-5.09, 6.94, 14.3], [-2.57, 7.66, 16.51], [-2.49, 11.08, 16.42], [-4.84, 10.43, 18.73], [-4.82, 6.91, 19.06], [-12.67, 7.62, 7.37], [-12.68, 11.21, 7.37], [-2.53, 4.35, 9.67], [-2.54, 12.93, 9.7], [-12.68, 7.68, 12.0], [-12.68, 11.11, 12.0], [-2.58, 4.38, 14.27], [-2.56, 12.99, 14.25], [-0.0, 1.65, 16.53], [-0.01, 5.15, 16.53], [-2.49, 4.27, 18.63], [-2.57, 12.98, 18.72], [-10.14, 13.65, 7.37], [-10.14, 5.17, 7.37], [-12.67, 16.41, 9.67], [-0.0, 6.89, 9.7], [-10.14, 13.71, 12.0], [-10.14, 5.08, 12.0], [-0.0, 10.42, 14.22], [-0.01, 6.99, 14.26], [-10.11, 13.69, 16.51], [-10.2, 5.05, 16.42], [-0.01, 10.65, 18.71], [-0.0, 7.14, 18.74], [-7.6, 7.62, 7.37], [-7.6, 11.21, 7.37], [-10.14, 10.38, 9.67], [-10.14, 6.89, 9.7], [-7.61, 7.68, 12.0], [-7.61, 11.11, 12.0], [-10.1, 10.41, 14.27], [-10.13, 6.96, 14.25], [-7.55, 7.68, 16.63], [-7.53, 11.1, 16.61], [-10.2, 10.3, 18.62], [-10.12, 6.96, 18.71], [-3.19, 2.85, 30.77], [-0.02, 2.86, 31.03], [-0.01, 2.85, 27.87], [-3.18, 2.86, 27.78], [-3.17, 2.87, 24.71], [-0.01, 2.86, 24.72], [-0.01, 2.61, 21.67], [-3.18, 2.97, 21.61], [-6.36, 5.87, 30.77], [-3.18, 5.87, 31.03], [-3.18, 5.87, 27.87], [-6.35, 5.87, 27.78], [-6.34, 5.87, 24.72], [-3.17, 5.9, 24.8], [-3.2, 5.98, 21.8], [-6.38, 5.75, 21.43], [-9.53, 8.89, 30.77], [-6.35, 8.89, 31.03], [-6.35, 8.89, 27.87], [-9.52, 8.89, 27.78], [-9.53, 8.9, 24.71], [-6.35, 8.89, 24.78], [-6.4, 8.75, 21.8], [-9.51, 9.0, 21.61], [-0.02, 5.87, 30.77], [-9.52, 11.91, 31.03], [-9.52, 11.9, 27.87], [-0.01, 5.87, 27.78], [-0.01, 5.86, 24.72], [-9.52, 11.93, 24.8], [-9.49, 12.02, 21.8], [-0.01, 5.66, 21.29], [-3.19, 8.89, 30.77], [-0.02, 8.89, 31.03], [-0.01, 8.89, 27.87], [-3.18, 8.89, 27.78], [-3.19, 8.92, 24.69], [-0.01, 8.86, 24.82], [-0.01, 8.69, 21.86], [-3.18, 8.99, 21.53], [-6.36, 11.9, 30.77], [-3.18, 11.91, 31.03], [-3.18, 11.9, 27.87], [-6.35, 11.91, 27.78], [-6.36, 11.9, 24.72], [-3.2, 11.93, 24.78], [-3.09, 12.0, 21.72], [-6.31, 11.78, 21.43], [-9.53, 14.92, 30.77], [-6.35, 14.92, 31.03], [-6.35, 14.92, 27.87], [-9.52, 14.92, 27.78], [-9.51, 14.95, 24.68], [-6.35, 14.92, 24.78], [-6.3, 14.78, 21.79], [-9.52, 15.02, 21.53], [-0.02, 11.9, 30.77], [-9.52, 5.87, 31.03], [-9.52, 5.87, 27.87], [-0.01, 11.91, 27.78], [-0.01, 11.9, 24.78], [-9.5, 5.89, 24.78], [-9.6, 5.96, 21.71], [-0.01, 11.7, 21.76]], "relaxed_positions_A": [[-5.07, 13.65, 7.37], [-5.07, 5.17, 7.37], [-7.6, 4.35, 9.67], [-7.61, 12.93, 9.7], [-5.07, 13.71, 12.0], [-5.07, 5.08, 12.0], [-7.61, 4.39, 14.27], [-7.59, 12.97, 14.32], [-5.12, 13.7, 16.63], [-5.15, 5.09, 16.64], [-7.86, 4.39, 18.78], [-7.85, 12.91, 19.12], [-2.53, 7.62, 7.37], [-2.53, 11.21, 7.37], [-5.07, 10.38, 9.67], [-5.07, 6.89, 9.7], [-2.54, 7.68, 12.0], [-2.54, 11.11, 12.0], [-5.07, 10.43, 14.27], [-5.09, 6.93, 14.32], [-2.58, 7.66, 16.54], [-2.49, 11.1, 16.46], [-4.82, 10.42, 18.78], [-4.83, 6.88, 19.11], [-12.67, 7.62, 7.37], [-12.68, 11.21, 7.37], [-2.53, 4.35, 9.67], [-2.54, 12.93, 9.7], [-12.68, 7.68, 12.0], [-12.68, 11.11, 12.0], [-2.58, 4.4, 14.29], [-2.56, 12.98, 14.27], [-0.0, 1.65, 16.54], [-0.0, 5.17, 16.56], [-2.48, 4.27, 18.67], [-2.58, 12.99, 18.76], [-10.14, 13.65, 7.37], [-10.14, 5.17, 7.37], [-12.67, 16.41, 9.67], [-0.0, 6.89, 9.7], [-10.14, 13.71, 12.0], [-10.14, 5.08, 12.0], [-0.0, 10.42, 14.23], [-0.0, 6.97, 14.28], [-10.11, 13.7, 16.54], [-10.19, 5.06, 16.46], [-0.0, 10.69, 18.75], [-0.0, 7.15, 18.8], [-7.6, 7.62, 7.37], [-7.6, 11.21, 7.37], [-10.14, 10.38, 9.67], [-10.14, 6.89, 9.7], [-7.61, 7.68, 12.0], [-7.61, 11.11, 12.0], [-10.1, 10.43, 14.29], [-10.13, 6.95, 14.27], [-7.56, 7.67, 16.63], [-7.53, 11.12, 16.65], [-10.2, 10.3, 18.67], [-10.1, 6.96, 18.76], [-3.18, 2.86, 30.73], [-0.01, 2.87, 30.98], [-0.01, 2.86, 27.82], [-3.18, 2.87, 27.74], [-3.16, 2.87, 24.71], [-0.01, 2.86, 24.7], [-0.01, 2.62, 21.72], [-3.18, 2.95, 21.64], [-6.35, 5.88, 30.73], [-3.18, 5.88, 30.98], [-3.18, 5.88, 27.82], [-6.35, 5.88, 27.74], [-6.34, 5.87, 24.71], [-3.17, 5.9, 24.77], [-3.22, 5.98, 21.82], [-6.41, 5.74, 21.51], [-9.52, 8.9, 30.73], [-6.35, 8.9, 30.98], [-6.35, 8.9, 27.82], [-9.52, 8.9, 27.74], [-9.53, 8.9, 24.71], [-6.36, 8.89, 24.75], [-6.4, 8.75, 21.82], [-9.51, 8.98, 21.64], [-0.01, 5.88, 30.73], [-9.52, 11.92, 30.98], [-9.52, 11.91, 27.82], [-0.01, 5.88, 27.74], [-0.01, 5.86, 24.72], [-9.52, 11.94, 24.77], [-9.48, 12.01, 21.82], [-0.01, 5.67, 21.34], [-3.18, 8.9, 30.73], [-0.01, 8.9, 30.98], [-0.01, 8.9, 27.82], [-3.18, 8.9, 27.74], [-3.19, 8.92, 24.69], [-0.01, 8.85, 24.79], [-0.0, 8.72, 21.88], [-3.17, 8.98, 21.57], [-6.35, 11.92, 30.73], [-3.18, 11.92, 30.98], [-3.18, 11.91, 27.82], [-6.35, 11.92, 27.74], [-6.35, 11.91, 24.71], [-3.2, 11.93, 24.77], [-3.05, 11.99, 21.76], [-6.29, 11.78, 21.5], [-9.52, 14.93, 30.73], [-6.35, 14.93, 30.98], [-6.35, 14.93, 27.82], [-9.52, 14.93, 27.74], [-9.5, 14.95, 24.69], [-6.34, 14.92, 24.76], [-6.29, 14.79, 21.83], [-9.52, 15.01, 21.57], [-0.01, 11.92, 30.73], [-9.52, 5.88, 30.98], [-9.52, 5.88, 27.82], [-0.01, 11.92, 27.74], [-0.01, 11.89, 24.77], [-9.5, 5.9, 24.77], [-9.64, 5.95, 21.76], [-0.01, 11.72, 21.8]], "largest_force_eV_per_A": 0.019}, "notes_on_the_results": {"warnings": ["ErSb has few states at its Fermi level, which its faces, strain or doping can therefore move, and it's calculated without spin–orbit coupling."]}, "run_times": ["structure search with the learned potential PET-MAD and D3 (124 atoms): 126 s on 16 vCPUs (AMD EPYC).", "r²SCAN+rVV10 relaxation of a slab in our DFT code, 3 runs (60 to 124 atoms): 54 to 452 s each on 16 vCPUs (AMD EPYC).", "r²SCAN+rVV10 single point of a slab in our DFT code (124 atoms): 687 s on 60 vCPUs (Intel Xeon).", "r²SCAN+rVV10 single point of a slab in our DFT code, 2 runs (60 to 64 atoms): 57 to 127 s each on 16 vCPUs (AMD EPYC)."]}